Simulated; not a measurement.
{"formula": "KHoP4O12", "space_group": "C2/c", "property": "surface energy and band edges", "of": {"face": "(0 1 0)", "termination": "2 O, with 2 O at 0.72 Å beneath it as cut"}, "method": {"name": "r²SCAN on a slab", "program": "our DFT code"}, "notes": ["The cut isn't flat, but goes round some atoms.", "The cut breaks 10.6 K–O (2.90 to 2.91 Å) and 5.3 Ho–O (2.31 Å) bonds per nm², for the two new faces together.", "The slab is bare and stoichiometric. A learned potential (PET-OMat) chose its cut and starting positions, from which r²SCAN relaxed it.", "The remaining notes are on the crystal's structure and ground state.", "Ho is calculated as trivalent, with its 4f electrons held in the core, so their moment and levels are left out. Its PAW file is pslibrary's, regenerated with an added f projector that was set by agreement with VASP.", "The gap in r²SCAN is usually too narrow, but the 4f levels that are left out, above all Pr's and Tb's, can really lie inside a wide gap, and make the real one narrower still."], "caution": "Some of these results are doubtful; see the notes after them.", "structure": {"cell": {"a": 7.796, "b": 12.299, "c": 10.398, "beta": 111.1}, "sites": [["K", "4e", 0, 0.1837, 0.25], ["Ho", "4e", 0, 0.8809, 0.25], ["P", "8f", 0.0427, 0.3282, 0.9972], ["P", "8f", 0.2198, 0.4766, 0.4395], ["O", "8f", 0.0561, 0.2414, 0.6018], ["O", "8f", 0.0676, 0.429, 0.91], ["O", "8f", 0.0995, 0.3702, 0.4334], ["O", "8f", 0.1444, 0.01, 0.4176], ["O", "8f", 0.2135, 0.3003, 0.1149], ["O", "8f", 0.2195, 0.0289, 0.6796]], "relaxed_in": "r²SCAN", "starting_structure": "a calculated one from the Materials Project", "slab": {"atoms": 72, "thickness_A": 12.3, "surface_cell": {"a": 7.8, "b": 10.4, "gamma": 111.1}}}, "values": {"surface_energy_J_per_m2": null, "ionisation_energy_eV": null, "electron_affinity_eV": null}, "ground_state": {"method": "r²SCAN", "program": "our DFT code", "energy_above_hull_meV_per_atom": 0, "magnetic_order_without_4f_moments": "none"}, "notes_on_the_results": {"notes": ["More than 3.5 Å below the face, neighbouring atoms move 0.6 Å against each other as the slab relaxes, so it may no longer be a piece of this crystal. So its figures are unreliable, and none is given as a value."], "on_the_method": {"known_error": "None applies, since it gives no value."}}, "run_times": {"this_property": ["The learned potential PET-OMat, first guess at the structure, which DFT may not use (36 atoms): 11 s on 4 vCPUs (Intel Xeon).", "The learned potential PET-OMat, screening and relaxations of candidate slabs, 4 runs: from 3.7 min (at most 128 atoms, 1 face) to 16 min (at most 128 atoms, 12 faces) on 16 vCPUs, summing to 32 min.", "Our DFT code, r²SCAN relaxation in a fixed cell, 4 runs (6 k-points, cell with vacuum): from 50 s (72 atoms, 8 steps) to 1.7 min (108 atoms, 9 steps) on 16 vCPUs (Intel Xeon), summing to 5.2 min.", "Our DFT code, r²SCAN single point, 6 runs: from 21 s (72 atoms, 4 k-points, cell with vacuum) to 74 s (108 atoms, 6 k-points, cell with vacuum) on 16 vCPUs (Intel Xeon), summing to 3.5 min.", "Our DFT code, r²SCAN single point, 2 runs (36 atoms, 24 k-points): 30 to 31 s each on 4 vCPUs (Intel Xeon).", "Our DFT code, r²SCAN single point with band energies (108 atoms, 6 k-points, bands at 17 k-points, cell with vacuum): 1.8 min on 16 vCPUs (Intel Xeon).", "Our DFT code, r²SCAN single point with band energies, 2 runs (36 atoms, bands at 1 k-point): 17 s (12 k-points) and 18 s (18 k-points) on 4 vCPUs (Intel Xeon).", "Our DFT code, HSE06 single point with band energies (36 atoms, 12 k-points, bands at 2 k-points): 2.7 min on 16 vCPUs (Intel Xeon).", "Our DFT code, HSE06 single point (72 atoms, 4 k-points, cell with vacuum): 15 min on 16 vCPUs (AMD EPYC).", "Together these used 16 vCPU-hours.", "These runs were for 3 cuts of its faces together."]}}